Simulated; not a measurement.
{"material": "amorphous B₅₁Ca₄₉ oxide", "family": "silicate glasses and oxynitrides", "design": {"base": "B", "second": "Ca", "second_percent": 49, "third": null, "third_percent": 0, "fourth": null, "fourth_percent": 0, "nitrogen": 0}, "nominal_atomic_percent": {"B": 22.62, "Ca": 21.73, "O": 55.65}, "method": "One cell of this glass, which learned potentials quenched from the melt and DFT then relaxed. One cell's values scatter about the glass's. Springs kept the hot anions from pairing. So fast a quench leaves more disorder than a real glass has, and the composition may really crystallise or unmix. VASP then calculated the cells in r²SCAN+rVV10 at one k-point, without spin. A cell counts as relaxed if no force is over 0.15 eV/Å. A learned potential proposes how the ions follow a strain or a field, and directions in which it slides are pinned. That can leave one cell's modulus a fifth too high. The moduli are Voigt's averages, an upper bound. Neighbours are counted within 1.32 times the cation's usual distance to its three nearest anions, and their means are over the cations. The mean bond length averages each kind of bond's median. The formation energy is from the elements' crystals and molecules, whose runs had their own cutoff and k-meshes, with no correction. The electrons' responses are plain r²SCAN's. The spectrum is of independent electrons on a finer mesh, with the empty bands raised by HSE06's shift. Tauc's line is fitted where α is 30,000 to 200,000 per cm, and no gap is given where it ends well below the cells' lowest transitions. The index is at 633 nm, from ε∞ in a finite field, with that spectrum's dispersion.", "check_against_measurements": {"summary": "Against measurements on dense films and bulk glasses of oxides and oxynitrides, this method's mean error, and its root-mean-square error in a change, were: density 1% low and 5% (45 cases); Young's modulus 18% low and 21% (29 cases); index 1% high and 3% (34 cases); dielectric constant κ 3% low and 37% (76 cases); Tauc gap 13% low and 23% (31 cases, and 1 with no value). Over amorphous materials of all sorts, they were 1% high and 2% for 50 bond lengths, and 1% high and 13% for 53 coordination numbers. No formation energy or thermal conductivity was compared.", "properties": {"density": {"bar": "met", "least_change_taken_as_resolved": "12%"}, "Young's modulus": {"bar": "missed, with an error in a change of 21% (23% among films), against a bar of 11% and 64% for predicting no change", "least_change_taken_as_resolved": "26%"}, "refractive index": {"bar": "missed, with an error in a change of 4.1% among films, against a bar of 3.5% and 19% for predicting no change", "least_change_taken_as_resolved": "7%"}, "dielectric constant κ": {"bar": "missed, with an error in a change of 37% (45% among films), against a bar of 15% and 90% for predicting no change", "least_change_taken_as_resolved": "57%"}, "Tauc gap": {"bar": "missed, with an error in a change of 23%, against a bar of 9% and 39% for predicting no change", "least_change_taken_as_resolved": "26%"}, "mean bond length": {"bar": "missed, with an error in a change of 2.7% among films, against a bar of 2% and 22% for predicting no change", "least_change_taken_as_resolved": "4%"}, "mean coordination number": {"bar": "missed, with an error in a change of 13% (15% among films), against a bar of 10% and 69% for predicting no change", "least_change_taken_as_resolved": "17%"}}}, "atoms_in_the_cell": {"B": 22, "Ca": 21, "O": 54}, "density_g_per_cm3": 2.781, "mean_coordination": 4.884, "mean_bond_length_angstrom": 2.06, "formation_energy_ev_per_atom": -3.012, "static_dielectric_constant": 9.462, "refractive_index": 1.669, "tauc_gap_ev": 6.78, "electronic_dielectric_constant": 2.741, "hse06_gap_between_levels_at_gamma_ev": 6.294, "failures": ["It gave no elastic constants. They came out unstable, which this method's noise can cause."], "structure_from_the_learned_potential": {"cubic_cell_side_angstrom": 10.563, "positions_angstrom": {"B": [[7.068, 3.61, 8.871], [8.673, 2.902, 2.49], [1.735, 1.505, 3.797], [5.998, 8.342, 2.311], [2.767, 6.178, 8.997], [4.701, 5.642, 4.868], [6.446, 2.763, 1.88], [8.767, 9.698, 8.578], [3.844, 6.822, 2.711], [0.002, 8.543, 4.765], [5.643, 2.269, 8.793], [7.335, 5.828, 9.996], [9.312, 6.524, 3.722], [9.074, 2.92, 7.628], [1.317, 3.774, 2.674], [0.89, 5.549, 7.706], [2.32, 10.057, 0.63], [1.733, 3.23, 0.312], [0.334, 9.14, 1.394], [5.667, 0.085, 5.335], [6.707, 8.322, 7.978], [3.609, 1.004, 6.507]], "Ca": [[10.015, 0.889, 10.382], [6.794, 2.723, 5.478], [9.604, 4.187, 0.227], [9.026, 0.534, 3.512], [10.493, 3.379, 5.412], [7.374, 8.524, 5.181], [0.64, 0.149, 6.475], [4.223, 8.282, 7.093], [6.16, 0.152, 10.423], [3.144, 9.195, 4.017], [2.665, 1.354, 9.048], [8.392, 7.838, 1.108], [0.658, 8.062, 9.037], [4.583, 7.911, 0.076], [1.225, 6.445, 1.954], [4.003, 1.649, 2.082], [8.285, 5.995, 7.116], [4.657, 4.609, 0.369], [3.919, 4.214, 6.996], [6.902, 5.388, 3.11], [1.608, 6.341, 5.2]], "O": [[1.453, 4.677, 6.837], [6.452, 6.187, 0.396], [2.972, 2.155, 6.861], [0.158, 7.977, 0.686], [8.605, 3.772, 6.643], [6.398, 7.404, 7.012], [6.232, 2.906, 9.906], [5.789, 8.817, 8.832], [3.787, 5.319, 8.967], [6.952, 0.397, 4.97], [1.214, 8.683, 5.361], [10.43, 7.407, 3.898], [10.528, 6.466, 7.328], [8.459, 3.101, 8.915], [9.538, 9.398, 4.941], [3.037, 2.89, 0.29], [3.638, 10.362, 0.637], [6.376, 8.985, 1.175], [8.651, 6.181, 9.982], [0.58, 1.37, 4.496], [5.376, 3.51, 2.235], [1.676, 9.483, 1.763], [5.176, 9.381, 5.253], [1.49, 10.28, 10.125], [8.501, 6.279, 4.779], [4.872, 1.135, 5.837], [6.215, 2.994, 7.741], [7.659, 3.563, 1.731], [0.979, 4.606, 3.656], [2.907, 7.543, 8.932], [6.959, 7.795, 3.098], [3.829, 6.207, 5.781], [9.831, 9.895, 1.722], [2.848, 0.772, 3.861], [0.801, 2.747, 10.04], [6.435, 1.424, 1.801], [8.196, 10.37, 9.597], [1.404, 5.712, 9.043], [8.532, 2.86, 3.844], [10.037, 2.032, 7.367], [1.861, 2.53, 2.819], [4.625, 8.159, 2.485], [1.236, 4.184, 1.314], [9.18, 6.016, 2.465], [6.92, 5.017, 8.9], [8.057, 8.717, 7.855], [3.046, 10.367, 6.869], [9.622, 2.296, 1.762], [2.658, 7.133, 3.427], [3.549, 6.295, 1.392], [4.871, 1.224, 8.83], [4.739, 5.975, 3.526], [5.565, 4.645, 5.258], [10.081, 9.827, 8.267]]}}, "structure_relaxed_by_dft": {"cubic_cell_side_angstrom": 10.509, "positions_angstrom": {"B": [[7.029, 3.554, 8.871], [8.663, 2.924, 2.475], [1.73, 1.506, 3.787], [5.985, 8.317, 2.322], [2.728, 6.133, 8.976], [4.697, 5.618, 4.852], [6.451, 2.745, 1.864], [8.695, 9.689, 8.468], [3.832, 6.784, 2.7], [0.012, 8.487, 4.728], [5.601, 2.214, 8.746], [7.287, 5.821, 9.951], [9.287, 6.46, 3.674], [9.043, 2.883, 7.639], [1.315, 3.775, 2.67], [0.871, 5.477, 7.67], [2.293, 10.021, 0.644], [1.742, 3.247, 0.307], [0.299, 9.117, 1.362], [5.665, 0.076, 5.313], [6.65, 8.262, 7.929], [3.589, 0.991, 6.447]], "Ca": [[9.928, 0.945, 10.262], [6.774, 2.7, 5.465], [9.582, 4.241, 0.242], [8.95, 0.539, 3.456], [10.424, 3.364, 5.397], [7.365, 8.479, 5.182], [0.634, 0.13, 6.416], [4.176, 8.222, 7.076], [6.127, 0.17, 10.38], [3.138, 9.138, 4.021], [2.609, 1.387, 8.979], [8.343, 7.805, 1.096], [0.589, 7.986, 8.966], [4.535, 7.918, 0.1], [1.228, 6.443, 1.929], [3.989, 1.646, 2.086], [8.211, 5.93, 7.084], [4.661, 4.595, 0.363], [3.904, 4.178, 6.957], [6.884, 5.343, 3.095], [1.596, 6.284, 5.178]], "O": [[1.473, 4.618, 6.815], [6.446, 6.178, 0.445], [2.94, 2.143, 6.785], [0.14, 7.945, 0.656], [8.563, 3.724, 6.649], [6.342, 7.31, 6.992], [6.19, 2.817, 9.886], [5.746, 8.75, 8.805], [3.749, 5.273, 8.924], [6.959, 0.383, 4.957], [1.217, 8.607, 5.354], [10.385, 7.366, 3.842], [10.452, 6.383, 7.257], [8.432, 3.075, 8.93], [9.504, 9.359, 4.891], [3.044, 2.884, 0.294], [3.624, 10.298, 0.656], [6.352, 8.961, 1.18], [8.595, 6.209, 9.853], [0.558, 1.377, 4.464], [5.371, 3.486, 2.219], [1.638, 9.441, 1.772], [5.175, 9.314, 5.237], [1.459, 10.273, 10.091], [8.489, 6.201, 4.742], [4.867, 1.132, 5.798], [6.201, 2.953, 7.718], [7.65, 3.56, 1.682], [0.945, 4.594, 3.657], [2.857, 7.502, 8.909], [6.957, 7.761, 3.095], [3.814, 6.181, 5.761], [9.729, 9.867, 1.668], [2.838, 0.761, 3.867], [0.804, 2.785, 9.969], [6.465, 1.4, 1.832], [8.114, 10.392, 9.459], [1.357, 5.668, 9.018], [8.478, 2.89, 3.827], [10.011, 1.996, 7.38], [1.893, 2.547, 2.828], [4.612, 8.126, 2.497], [1.25, 4.196, 1.312], [9.151, 5.955, 2.406], [6.839, 4.958, 8.912], [7.976, 8.716, 7.732], [3.028, 10.298, 6.813], [9.629, 2.317, 1.769], [2.645, 7.086, 3.418], [3.533, 6.273, 1.369], [4.809, 1.184, 8.762], [4.729, 5.929, 3.503], [5.573, 4.626, 5.248], [10.024, 9.77, 8.195]]}}, "run_times": ["melt and quench on the learned potential PET-MAD-S 1.6 (with VASP's single points, to correct its pressure), 6 runs (97 to 99 atoms): 5,561 to 5,909 s each on 4 vCPUs (AMD EPYC).", "r²SCAN+rVV10 relaxation in VASP, 6 runs (97 to 99 atoms): 267 to 1,005 s each on 16 vCPUs (AMD EPYC).", "r²SCAN response to a field in VASP, 4 runs (97 to 99 atoms): 1,252 to 1,696 s each on 16 vCPUs (AMD EPYC).", "r²SCAN+rVV10 force constants in VASP, 4 runs (97 to 99 atoms): 440 to 664 s each on 16 vCPUs (AMD EPYC, Intel Xeon).", "r²SCAN+rVV10 elastic constants in VASP, with no result: 1,174 s on 16 vCPUs (AMD EPYC).", "HSE06 levels in VASP, 4 runs (97 to 99 atoms): 143 to 219 s each on 16 vCPUs (AMD EPYC).", "r²SCAN optical spectrum in VASP, 4 runs (97 to 99 atoms): 506 to 567 s each on 16 vCPUs (AMD EPYC).", "r²SCAN+rVV10 elastic constants in VASP, 5 runs (97 to 99 atoms): 674 to 1,887 s each on 16 vCPUs (AMD EPYC)."]}